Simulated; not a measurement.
{"formula": "NbFe3", "space_group": "P6_3/mmc", "property": "plasma frequency and Fermi velocity", "method": {"name": "r²SCAN", "program": "The DFT code and BoltzTraP2 26.3.1", "known_error": "In our tests on 28 metals, its plasma frequencies missed the measured ones by 13% in the median and were mostly too high, most of all in the magnets Fe and FeSn, at 1.7 and 2.6 times the measured."}, "notes": ["The sums over the Fermi surface are at 300 K, without spin–orbit coupling. The plasma frequency is Drude's, unscreened. All electrons are taken to have one mean free path λ, which isn't calculated. Correlations that make electrons heavier are left out.", "These are the figures of the magnetic order that is given, and can change much with that order.", "The remaining notes are on the crystal's structure and ground state.", "r²SCAN puts the magnetic metals Cr, Fe and Co too low in energy beside many of their compounds, so one that has been made can seem unstable, most of all where that element is among its competing phases.", "r²SCAN can give a metal moments that are too large, or that the real one lacks, and can choose the wrong order."], "caution": "Some of these results are doubtful; see the notes after them.", "structure": {"cell": {"a": 4.831, "c": 15.815}, "sites": [["Nb", "2c", "1/3", "2/3", 0.25], ["Nb", "4f", "1/3", "2/3", 0.0369], ["Fe", "2a", 0, 0, 0], ["Fe", "2b", 0, 0, 0.25], ["Fe", "2d", "1/3", "2/3", 0.75], ["Fe", "12k", 0.168, 0.336, 0.6229]], "relaxed_in": "r²SCAN", "starting_structure": "a calculated one from the Alexandria database"}, "values": {"plasma_frequency_eV": 2.51, "rms_fermi_velocity_1e5_m_per_s": 1.75, "resistivity_times_mean_free_path_1e-16_ohm_m2": 16.2, "lowest_plasma_frequency_eV": 2.22, "highest_plasma_frequency_eV": 2.65, "resistivity_times_mean_free_path_along_best_axis_1e-16_ohm_m2": 14.8, "resistivity_times_mean_free_path_along_worst_axis_1e-16_ohm_m2": 19.8, "spin_polarisation_of_current_percent": 14}, "ground_state": {"method": "r²SCAN", "program": "dft", "energy_above_hull_meV_per_atom": 88, "magnetic_order": "ferrimagnetic"}, "notes_on_the_results": {"notes": ["The plasma frequency is 2.65 eV in the ab plane and 2.22 along c, with a root mean square of 2.51.", "The resistivity times λ is 14.8 × 10⁻¹⁶ Ω m² in the ab plane and 19.8 along c, with a harmonic mean of 16.2.", "The mean plasma frequency is 1.90 eV for the majority spin and 1.65 eV for the minority spin, which add in squares. In these sums the two spins have 0.46 and 0.59 states per eV and atom, with root-mean-square velocities of 1.99 and 1.54 × 10⁵ m/s. With one relaxation time, the current's spin polarisation is 14%, in favour of the majority spin.", "A check of the slopes at some points suggests that the interpolation makes the plasma frequency about 4% too low.", "The remaining notes are on the crystal's structure and ground state.", "Another structure of this formula, one from the Materials Project in space group Fm-3m, lies 35 meV per atom below the crystal."]}, "run_times": {"this_property": ["r²SCAN single point with band energies, 149 runs (24 atoms, 400 k-points, spin-polarised): from 47 s to 4.9 min (both of those: bands at 188 k-points) on 16 vCPUs, summing to 5.4 h.", "BoltzTraP2, band interpolation and Boltzmann transport, 6 runs (24 atoms): from 5 s (35 bands, 28 irreducible k-points) to 73 s (36 bands, 2,439 irreducible k-points) on 4 vCPUs (Intel Xeon), summing to 2.0 min.", "BoltzTraP2, band interpolation and Boltzmann transport, 2 runs (24 atoms, 36 bands): 5.8 min (6,929 irreducible k-points) and 22 min (13,872 irreducible k-points) on 32 vCPUs (AMD EPYC).", "Together these used 102 vCPU-hours."]}}